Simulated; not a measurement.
{"formula": "Ta2VCr3", "space_group": "R-3m", "property": "orbital make-up of the electronic states", "method": {"name": "r²SCAN, with Löwdin's projections of the states", "program": "our DFT code", "known_error": "In our tests on 61 crystals, our DFT code and VASP agreed within 0.05 eV on a centre and 1 point on a share nine times in ten, but another choice of orbitals often changes a share by 10 to 60% of itself, and typically moves a centre by 0.1 eV, or by 0.3 for an early metal's d and 0.7 for a metal's p."}, "notes": ["Our DFT code projects the states on free atoms' orbitals, made orthogonal by Löwdin's method, and our own script averages over energy, so counts and shares are approximate.", "A shell's centre is the mean energy of the middle 80% of its filled states, over all its element's atoms, and its marks are the means around their 10% and 90% points. Its count includes its share of the bonds, so a formally empty shell has one too.", "Energies are from the Fermi level, and states are counted down to −17 eV. A shell may have gaps between its marks, so its centre is a mean and needn't be a level. Weight in a distant band can pull a mark far out, and the centre too.", "Densities of states are of both spins, and are converged to about 5%, except beside narrow peaks and in dips. Those at the Fermi level are averaged over about 0.1 eV, so beside a steep edge they take in its tail.", "The rest of the states lies in shells that aren't named, such as most elements' outer s, or in no orbital, as between the atoms. Most metals' empty p shells aren't projected on, so their neighbours' counts and shares take in part of that weight.", "These states are calculated without spin–orbit coupling, which would split Ta 5d.", "The remaining notes are on the crystal's structure and ground state.", "r²SCAN puts the magnetic metals Cr, Fe and Co too low in energy beside many of their compounds, so one that has been made can seem unstable, most of all where that element is among its competing phases."], "structure": {"cell": {"a": 4.89, "c": 12.13}, "sites": [["Ta", "6c", 0, 0, 0.376], ["V", "3a", 0, 0, 0], ["Cr", "9d", 0.5, 0, 0.5]], "relaxed_in": "r²SCAN", "starting_structure": "a calculated one from the Alexandria database"}, "values": {"filled_shells": {"Ta 5d": {"electrons_per_atom": 3.9, "centre_eV": -2.31, "lower_mark_eV": -4.2, "upper_mark_eV": -1.0}, "V 3d": {"electrons_per_atom": 3.9, "centre_eV": -1.98, "lower_mark_eV": -4.0, "upper_mark_eV": -0.7}, "Cr 3d": {"electrons_per_atom": 5.2, "centre_eV": -2.06, "lower_mark_eV": -3.9, "upper_mark_eV": -0.9}}, "states_at_the_fermi_level_per_eV_per_atom": 0.56, "mean_states_per_eV_per_atom_in_ranges_from_the_fermi_level": {"−1.5 to 0 eV": 0.98, "−0.3 to 0 eV": 0.52, "0 to 0.3 eV": 0.7, "0 to 1.5 eV": 1.14}, "shares_at_the_fermi_level_percent": {"Cr 3d": 55, "Ta 5d": 19, "V 3d": 17, "the rest": 10}, "states_at_the_fermi_level_per_eV_per_atom_of_its_element": {"Ta 5d": 0.32, "V 3d": 0.57, "Cr 3d": 0.61}}, "ground_state": {"method": "r²SCAN", "program": "our DFT code", "energy_above_hull_meV_per_atom": 21, "magnetic_order": "none"}, "notes_on_the_results": {"notes": ["Within 1.5 eV of the Fermi level the density of states, per eV and atom and averaged over about 0.1 eV, is highest (2.12) at the lower end of that range. Within 1.5 eV of the Fermi level it is lowest (0.34) at −0.65 eV."]}, "run_times": {"this_property": ["Our DFT code, r²SCAN single point with density of states (6 atoms, 9×9×9 k-mesh, 17×17×17 k-mesh for the density of states): 15 s on 16 vCPUs (AMD EPYC)."]}}